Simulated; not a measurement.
{"formula": "CaTm2S4", "space_group": "Pnma", "property": "band gap", "method": {"name": "HSE06, without phonons or spin–orbit coupling", "program": "our DFT code", "known_error": "In our tests on six semiconductors with 4f electrons in the core, HSE06's gap was narrower than the measured one, mostly an edge of absorption, by 0.35 eV on average and by up to 0.6."}, "notes": ["Real 4f levels can lie within the gap, and absorb light below it.", "The remaining notes are on the crystal's structure and ground state.", "Tm is calculated as trivalent, with its 4f electrons held in the core, so their moment and levels are left out. Its PAW file is pslibrary's, regenerated with an added f projector that was set by agreement with VASP.", "Tm's empty 4f level may really lie below the conduction band, and narrow the gap."], "structure": {"cell": {"a": 12.822, "b": 3.846, "c": 12.989}, "sites": [["Ca", "4c", 0.1308, 0.25, 0.0833], ["Tm", "4c", 0.3528, 0.25, 0.2977], ["Tm", "4c", 0.393, 0.25, 0.9172], ["S", "4c", 0.0308, 0.25, 0.8815], ["S", "4c", 0.242, 0.25, 0.4737], ["S", "4c", 0.2827, 0.25, 0.7384], ["S", "4c", 0.4662, 0.25, 0.118]], "relaxed_in": "r²SCAN", "starting_structure": "a calculated one from the Materials Project"}, "values": {"band_gap_eV": 2.44, "gap_type": "direct", "valence_top_at": "Γ", "conduction_bottom_at": "Γ", "least_direct_gap_eV": 2.44}, "ground_state": {"method": "r²SCAN", "program": "our DFT code", "energy_above_hull_meV_per_atom": 0, "band_gap_eV": 1.92, "magnetic_order_without_4f_moments": "none"}, "run_times": {"this_property": ["Our DFT code, HSE06 single point with band energies (28 atoms, 24 k-points, bands at 2 k-points): 6.0 min on 32 vCPUs (Intel Xeon)."]}}